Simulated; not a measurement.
{"formula": "MgHg2CdSe4", "space_group": "I-42m", "property": "Seebeck coefficient against doping and temperature", "of": {"carriers": "electrons"}, "method": {"name": "Boltzmann equation at a constant relaxation time, on r²SCAN's bands with spin–orbit coupling and without rVV10", "program": "The DFT code and BoltzTraP2 26.3.1", "known_error": "In our tests on 18 doped crystals with gaps under 1 eV in r²SCAN, it missed 76 measured coefficients by 24 μV/K in the median, and nine in ten by under 100."}, "notes": ["BoltzTraP2 interpolated the bands from 110 k-points that symmetry leaves distinct, and misses further points near the edges by about 1 meV.", "Each mass is that of one parabolic band with as many electrons and the same conductivity or Seebeck coefficient. Those are of the electrons alone, and count the undoped crystal's own among them.", "The values without an axis are for grains of all orientations side by side.", "While one sign of carrier conducts, the coefficient depends on how the relaxation time changes with energy, and not on its length. The second set of values has scattering in proportion to the density of states, which in doped crystals missed measurements by more, nearly always falling short, and sometimes had the wrong sign.", "The highest power factor is sought among the dopings of 10¹⁷ to 10²¹ per cm³ that give the coefficient the carriers' own sign, and leave the Fermi level within 0.5 eV of the gap.", "Doping only moves the Fermi level in the static crystal's bands, which is crude at 10²¹ per cm³. Phonon drag and polarons are left out, and whether the crystal can be so doped or so heated isn't calculated.", "The remaining notes are on the crystal's structure and ground state.", "Without spin–orbit coupling, a narrow gap in r²SCAN+rVV10 of a compound of Sb, Te, Hg or Tl can be too wide as well as too narrow."], "caution": "Some of these results are doubtful; see the notes after them.", "structure": {"cell": {"a": 6.097, "c": 12.075}, "sites": [["Mg", "2a", 0, 0, 0], ["Hg", "4d", 0, 0.5, 0.25], ["Cd", "2b", 0, 0, 0.5], ["Se", "8i", 0.2445, 0.2445, 0.1208]], "relaxed_in": "r²SCAN+rVV10", "starting_structure": "a calculated one from the Alexandria database"}, "values": {"net_doping_per_cm3": [1e+18, 1e+19, 1e+20, 1e+21], "seebeck_coefficient_microvolt_per_K": {"300 K": [-180, -59, null, null], "600 K": [-271, -113, null, null], "900 K": [-286, -159, null, null]}, "seebeck_coefficient_with_scattering_by_density_of_states_microvolt_per_K": {"300 K": [-126, -22, null, null], "600 K": [-205, -55, null, null], "900 K": [-239, -89, null, null]}, "seebeck_coefficient_by_axis_microvolt_per_K": {"a": {"300 K": [-179, -59, null, null], "600 K": [-270, -112, null, null], "900 K": [-285, -158, null, null]}, "c": {"300 K": [-180, -59, null, null], "600 K": [-272, -114, null, null], "900 K": [-287, -160, null, null]}}, "conductivity_over_relaxation_time_1e18_per_ohm_m_s": {"300 K": [0.31, 2.4, null, null], "600 K": [0.27, 2.3, null, null], "900 K": [0.31, 2.1, null, null]}, "conductivity_over_relaxation_time_by_axis_1e18_per_ohm_m_s": {"a": {"300 K": [0.32, 2.5, null, null], "600 K": [0.28, 2.4, null, null], "900 K": [0.32, 2.2, null, null]}, "c": {"300 K": [0.28, 2.2, null, null], "600 K": [0.25, 2.1, null, null], "900 K": [0.28, 2.0, null, null]}}, "undoped_seebeck_coefficient_microvolt_per_K": {"600 K": -396, "900 K": -257}, "undoped_seebeck_coefficient_with_scattering_by_density_of_states_microvolt_per_K": {"600 K": -469, "900 K": -300}, "undoped_seebeck_coefficient_by_axis_microvolt_per_K": {"a": {"600 K": -395, "900 K": -256}, "c": {"600 K": -398, "900 K": -260}}, "undoped_conductivity_over_relaxation_time_1e18_per_ohm_m_s": {"600 K": 0.013, "900 K": 0.16}, "undoped_conductivity_over_relaxation_time_by_axis_1e18_per_ohm_m_s": {"a": {"600 K": 0.013, "900 K": 0.16}, "c": {"600 K": 0.012, "900 K": 0.15}}, "undoped_carriers_of_each_sign_per_cm3": {"600 K": 4.2e+16, "900 K": 5.9e+17}, "fermi_level_above_the_conduction_band_bottom_eV": {"300 K": [0.03, 0.18, null, null], "600 K": [-0.02, 0.16, null, null], "900 K": [-0.08, 0.13, null, null]}, "conductivity_mass_in_electron_masses": {"300 K": [0.091, 0.12, null, null], "600 K": [0.1, 0.12, null, null], "900 K": [0.12, 0.13, null, null]}, "seebeck_mass_in_electron_masses": {"300 K": [0.08, 0.093, null, null], "600 K": [0.087, 0.097, null, null], "900 K": [0.095, 0.1, null, null]}, "highest_power_factor_over_relaxation_time_1e10_W_per_m_K2_s": {"300 K": 1.1, "600 K": 2.9, "900 K": 5.4}, "doping_at_that_power_factor_per_cm3": {"300 K": 2e+18, "600 K": 7e+18, "900 K": 2e+19}, "seebeck_coefficient_at_that_power_factor_microvolt_per_K": {"300 K": -136, "600 K": -130, "900 K": -128}, "gap_of_these_bands_eV": 0.59}, "ground_state": {"method": "r²SCAN+rVV10", "program": "dft", "energy_above_hull_meV_per_atom": 28, "magnetic_order": "none"}, "notes_on_the_results": {"notes": ["The undoped crystal's own electrons and holes change the coefficient by 10 μV/K or more up to 10¹⁸ per cm³ at 900 K, and the second set's often at heavier doping and lower temperature too. Those values hang on the gap, and on giving electrons and holes the same relaxation time. r²SCAN usually makes a gap too narrow. HSE06 gives these bands a gap of 1.03 eV.", "The bands have a gap of 0.59 eV, against a gap of 0.68 eV without spin–orbit coupling.", "Within 0.3 eV of their bottom, the conduction bands have minima at Γ (one valley).", "The undoped values hang on the gap, and the coefficient above all on the assumption that electrons and holes have the same relaxation time. At 600 K they hold only for a perfect crystal, since a real one's defects can outnumber so few carriers. At 300 K the gap is too wide for the sums to give them.", "A null Seebeck coefficient at one doping is where the Fermi level would lie over 0.5 eV beyond the gap, which wasn't calculated."]}, "run_times": {"this_property": ["r²SCAN single point, 2 runs (8 atoms): 12 s (75 k-points) and 21 s (200 k-points) on 4 vCPUs (Intel Xeon).", "r²SCAN single point with band energies, 2 runs (8 atoms, 5×5×5 k-mesh): 14 s (bands at 70 k-points) and 19 s (bands at 3 k-points) on 4 vCPUs.", "r²SCAN+SOC single point with band energies, 4 runs (8 atoms, 75 k-points): from 17 s (bands at 25 k-points) to 31 s (bands at 70 k-points) on 16 vCPUs (AMD EPYC), summing to 90 s.", "BoltzTraP2, band interpolation and Boltzmann transport (8 atoms, 12 bands, 110 irreducible k-points): 7 s on 4 vCPUs (Intel Xeon).", "BoltzTraP2, band interpolation and search for valleys (8 atoms, 12 bands, 110 irreducible k-points): 8 s on 4 vCPUs (Intel Xeon).", "Together these used 29 vCPU-minutes."]}}